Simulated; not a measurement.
{"formula": "BaMn8O16", "space_group": "P2/c", "property": "relaxed structure and formation energy", "method": {"name": "r²SCAN+U (U = 1.7 eV on Mn)", "program": "dft", "known_error": "On oxides and halides with a U in our tests, it missed measured formation enthalpies by 0.03 eV per atom and volumes by 1% on average. Its competing phases and elements may have used any of our builds. Put on one zero, their energies agreed within 0.13 meV per atom in nine of ten, but about one magnetic run in fifty ended in another state."}, "notes": ["A learned potential took the relaxation's first steps, and DFT finished it. No distortion of lower symmetry was looked for, except any that an order of spins or orbitals brings, so the crystal may be unstable against one.", "The hull is built from a list of measured and predicted phases of these elements, in the same method. Most of those were relaxed by a learned potential and then loosely by DFT, which in a few left the potential's cell as it was.", "The energies of the metals with a U, and of O₂, F₂ and Cl₂, each have a shift that is fitted to measured formation enthalpies.", "A label such as Mn1 counts that element's sites, in the structure's order.", "The formation energy is relative to bcc Ba, Mn's fitted energy and O₂'s fitted energy.", "The relaxed crystal is itself among the listed phases, one from the Materials Project.", "In our tests on oxides, the gap in r²SCAN with a U missed measured ones by 0.5 eV on average, and was about as often too wide as too narrow.", "r²SCAN+U can choose the wrong magnetic order, or give one to a crystal that really has none."], "caution": "Some of these results are doubtful; see the notes after them.", "values": {"formation_energy_eV_per_atom": -2.064, "energy_above_hull_meV_per_atom": 0, "band_gap_eV": 0.54, "density_g_per_cm3": 4.93, "volume_Å3_per_atom": 11.21, "magnetic_order": "antiferromagnetic", "kind_of_order_is_decided_in_this_method": true, "net_moment_μB_per_formula_unit": 0.0, "dimensions_of_bonding": 3, "is_polar": false, "nearest_neighbours_Å": {"Mn–O": 1.82, "Ba–O": 2.85}, "neighbours": {"Ba": "10 O at 2.85 to 3.09 Å [2 more O at 3.52 Å]", "Mn1, Mn2 and Mn4": "6 O at 1.82 to 1.97 Å [MnO₆ octahedron, angles 80 to 100°]", "Mn3": "6 O at 1.89 to 2.10 Å [MnO₆ octahedron, uneven bonds, angles 78 to 100°]", "O1, O2 and O3": "3 Mn at 1.90 to 1.97 Å and 1 Ba at 2.89 to 3.09 Å", "O4, O7 and O8": "3 Mn at 1.82 to 1.97 Å", "O5 and O6": "3 Mn at 1.89 to 2.10 Å and 1 Ba at 2.85 Å"}, "shortest_distances_of_other_pairs_Å": {"Mn–Mn": 2.86, "Ba–Mn": 3.56}, "lowest_mixture_of_other_formulas": [{"formula": "BaMn6O12", "space_group": "C2/m", "share_of_atoms": 0.76, "formation_energy_eV_per_atom": -2.112, "structure_is_from": "the Materials Project"}, {"formula": "MnO2", "space_group": "P4_2/mnm", "share_of_atoms": 0.24, "formation_energy_eV_per_atom": -1.836, "structure_is_from": "the Materials Project"}], "energy_above_that_mixture_meV_per_atom": -18}, "measured": ["Measured on BaMn8O16 (hollandite, C2/m): density 4.95 g/cm³.", "Measured on BaMn8O16 (hollandite): density 4.95 g/cm³."], "structure": {"cell": {"a": 9.627, "b": 5.764, "c": 13.902, "beta": 133.38}, "sites": [["Ba", "2e", 0, 0.132, 0.25], ["Mn", "4g", 0.1813, 0.1282, 0.5856], ["Mn", "4g", 0.1805, 0.3717, 0.0833], ["Mn", "4g", 0.4769, 0.3827, 0.8944], ["Mn", "4g", 0.4836, 0.1206, 0.4007], ["O", "4g", 0.054, 0.1214, 0.9553], ["O", "4g", 0.0567, 0.3744, 0.4568], ["O", "4g", 0.2744, 0.1209, 0.2066], ["O", "4g", 0.2777, 0.3786, 0.6997], ["O", "4g", 0.3534, 0.1121, 0.911], ["O", "4g", 0.3556, 0.3685, 0.4007], ["O", "4g", 0.3869, 0.1297, 0.596], ["O", "4g", 0.383, 0.3582, 0.0974]], "relaxed_in": "r²SCAN+U (U = 1.7 eV on Mn)", "before_relaxation": {"source": "a calculated one from the Materials Project", "space_group": "P2/c", "cell": {"a": 9.768, "b": 5.763, "c": 13.818, "beta": 134.23}, "sites": [["Ba", "2e", 0, 0.1284, 0.25], ["Mn", "4g", 0.1829, 0.1254, 0.5865], ["Mn", "4g", 0.1831, 0.3751, 0.0836], ["Mn", "4g", 0.4781, 0.3753, 0.8977], ["Mn", "4g", 0.4853, 0.1251, 0.4011], ["O", "4g", 0.054, 0.1214, 0.9542], ["O", "4g", 0.0543, 0.3716, 0.4554], ["O", "4g", 0.2833, 0.1256, 0.2084], ["O", "4g", 0.2866, 0.3759, 0.7072], ["O", "4g", 0.3541, 0.1205, 0.9059], ["O", "4g", 0.3574, 0.3709, 0.4074], ["O", "4g", 0.3821, 0.1255, 0.5904], ["O", "4g", 0.3865, 0.3752, 0.0936]]}}, "notes_on_the_results": {"notes": ["Through its 10 O, Ba shares faces with 2 Mn, edges with 6 Mn, and corners with 12 Mn. Through its 6 O, each Mn shares a face with 0 to 1 Ba, edges with 0 to 2 Ba and 4 Mn, and corners with 0 to 3 Ba and 4 Mn (Mn–O–Mn 128 to 135°).", "Another structure of this formula, one built by analogy with a form of BaV₈O₁₆, in space group P-1, is level with the crystal, and has nearly the same volume.", "Against the structure on which the magnetic orders were first compared, the lowest one's relaxation strains the crystal by up to 2.3% and shifts atoms by up to 0.12 Å.", "Occupations of the d shells' natural orbitals, out of 1 for each spin, with U = 1.7 eV on Mn: Mn1, majority 0.99 × 3, 0.54, 0.49 and minority 0.31 × 2, 0.14, 0.12, 0.09; Mn2, majority 0.99 × 3, 0.53, 0.48 and minority 0.32, 0.30, 0.15, 0.13, 0.09; Mn3, majority 0.99 × 3, 0.92, 0.44 and minority 0.26, 0.18, 0.09, 0.07 × 2; Mn4, majority 0.99 × 3, 0.52, 0.48 and minority 0.33, 0.30, 0.13, 0.12, 0.11.", "The electrons with a U may settle in several states, and this is the lowest that a search found in this cell.", "Whether the band gap is direct is left open, since the calculated cell is nearly 4 copies of a smaller one, whose bands it folds together."]}, "run_times": {"relaxation_and_ground_state": ["The learned potential PET-OMat, first guess at the structure, which DFT may not use (50 atoms): 13 s on 4 vCPUs (Intel Xeon).", "r²SCAN+U single point, 60 runs (spin-polarised): from 18 s (50 atoms, 8 k-points, light settings) to 11 min (50 atoms, 72 k-points) on 4 vCPUs, summing to 2.2 h.", "r²SCAN+U single point, 2 runs (spin-polarised): 5 s (50 atoms, 72 k-points) and 6 s (100 atoms, 32 k-points) on one H100 GPU.", "r²SCAN+U search for the lowest filling of the orbitals, 2 runs (50 atoms, 9 k-points, spin-polarised, light settings): 1.7 to 4.5 min each on 4 vCPUs (Intel Xeon).", "r²SCAN+U relaxation (50 atoms, 72 k-points, spin-polarised, 12 steps): 2.4 min on 16 vCPUs (AMD EPYC).", "r²SCAN+U relaxation, 3 runs (spin-polarised): from 11 s (50 atoms, 36 k-points, 16 steps) to 22 s (100 atoms, 32 k-points, 16 steps) on one H100 GPU, summing to 51 s.", "r²SCAN+U single point with band energies (50 atoms, 72 k-points, bands at 145 k-points, spin-polarised): 2.6 min on 16 vCPUs (Intel Xeon 6975P-C).", "r²SCAN+U single point with band energies, 2 runs (50 atoms, 72 k-points, spin-polarised): 5 s (bands at 30 k-points) and 7 s (bands at 97 k-points) on one H100 GPU.", "Together these used 11 vCPU-hours and 75 s of an H100."]}}